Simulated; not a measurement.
{"formula": "SiC", "crystal": "4H-SiC", "space_group": "P6_3mc", "property": "how much a point defect lowers the lattice thermal conductivity", "of": {"defect": "Sc on C's site", "site": "2b (0.3333, 0.6667, 0.4381)", "charge": 1, "unpaired_electrons": 0, "guest's_distance_from_that_site_in_r²SCAN_Å": 1.48, "masses_amu": {"Sc": 45.0, "C": 12.0}, "1e20_per_cm3_as_percent_of_the_atoms": 0.1}, "series": ["Defects on C's site in 4H-SiC, at a charge of +1, as scatterers of heat", "Sc on C's site in 4H-SiC, at each charge, as a scatterer of heat", "Sc on C's site in different crystals, at a charge of +1, as a scatterer of heat"], "method": {"programs": "VASP 6.6.1 for the forces, phono3py 4.13 for three-phonon scattering and the Boltzmann equation, FourPhonon 1.3 for four-phonon scattering, and our own scripts for the sum over the three lowest branches, isotope scattering (by Tamura's formula), relaxations, force constants and T-matrix", "steps": ["The defect's spin and starting structure were taken from a separate search of ours in VASP, among several structures. By that search's energies in r²SCAN, set against HSE06's band edges, this is its stable charge for Fermi levels from 1.07 to 2.6 eV above the valence-band top, in a gap of 3.14 eV.", "It was relaxed in r²SCAN in supercells of 72 and 256 sites, and from r²SCAN's structure in HSE06 and in PBEsol in 72, each at that method's own lattice constants, in a uniform background charge. Since one k-point can distort a defect in the small supercell, r²SCAN relaxed it there with 3 symmetric ones, and the force that one alone then leaves was taken out of the other two methods' relaxations. Its distances and stretching constants are given for the large supercell in r²SCAN, and for the small one in the other two.", "In each of those, force constants were calculated for the guest and its first neighbours, and for any far-moved or spin-bearing atoms and their neighbours, by moves of ±0.02 Å, with symmetry used for equivalent atoms. In r²SCAN's small supercell that was done for the nearest 21 atoms, out to about the second neighbours, and every method takes the outer ones' part from there. HSE06 and PBEsol take the change from the small supercell to the large one from r²SCAN. Further out, to about 8 Å, the change in the force constants comes from the defect's strain and the pure crystal's third-order constants.", "Each phonon's rate of scattering is the T-matrix's, which holds to all orders for one defect in an endless crystal (after Mingo and others, 2010). It's averaged over the defect's orientations, multiplied by the concentration, and added to the phonon's other rates. A rate that is given for a frequency is a weighted mean over the phonons within about 12% of it, each scaled to it as the fourth power (or within about 20% and as the square, for the pure crystal's). So near a sharp resonance it can be far from the rate at that very frequency. Mass and bonds interfere, so their separate parts don't add up to the whole. A resonance here is a frequency at which one scattering channel's phase shift rises through an odd multiple of π/2, where that channel scatters as strongly as it can. It may be sharp or very broad, and is counted only if the shift goes on by at least 0.1π before it falls back. The shifts are found with the crystal's spectrum smoothed over about 0.2% of its highest frequency, so a resonance that needs a sharper feature of that spectrum, such as a flat band's edge, isn't counted. In 200 tests on coarser grids of frequencies and wavevectors, 96% gave the same result within 3%. In the others the lowest resonance moved by up to 60%, or was found on only one grid.", "The pure crystal was relaxed in each method, at 0 K and with no thermal expansion. HSE06's was relaxed in r²SCAN with the hybrid's change in the forces and stress added, as found in a supercell of 72 atoms.", "Its harmonic force constants come from moving each atom by ±0.02 Å, in r²SCAN in a supercell of 256 atoms. HSE06's and PBEsol's are those, plus the method's own difference from r²SCAN in 72 atoms. Each supercell has one k-point, away from Γ, and a cutoff of 420 eV. The dipoles' long-range part has VASP's Born charges in PBEsol, and the electronic permittivity in r²SCAN from our DFT code. It's multiplied by 1.02 in HSE06 and 0.92 in PBEsol, as fitted to their distant force constants.", "Its third- and fourth-order constants were fitted to the forces in small, randomly shaken supercells, in r²SCAN and in PBEsol. HSE06 has no fit of its own. It takes r²SCAN's, with the third order multiplied by 1.03, the ratio of the two methods' cubic forces in one shaken supercell.", "The conductivity is the lattice's alone, with three-phonon, four-phonon and natural isotope scattering, and is a mean over directions unless one is named. Relaxation times were summed over a mesh of 3,703 wavevectors, except in the three lowest branches, which our own script summed over 6,000 distinct ones that crowd towards Γ. There the three- and four-phonon rates are interpolated, with the three-phonon ones near Γ calculated on meshes two and four times as fine. For longer waves than were calculated, both are taken to fall as the square of the frequency. What the full solution of the Boltzmann equation adds to the relaxation times' result was taken from a mesh of 1,125 wavevectors, and the tunnelling between branches was added."], "known_error": "This method missed our pass mark against measurements at 300 K. For 11 impurities that give few free carriers, r²SCAN's added thermal resistivity is typically off by a factor of 1.6, either way, where the mark was 1.5. The worst three are off by 2.5 to 3, and the conductivity itself typically by 22%. Of 21 pairs of their samples that differ clearly, 15 are in the right order. A twelfth impurity gave no result. It's much worse for dopants that give free carriers. For five in Si, 3C-SiC and GaN, the measured added resistivity is typically four times r²SCAN's, and can be far more, probably because the carriers' own scattering is left out. So these values aren't those of a crystal with that many free carriers. The change in the force constants is cut off beyond the nearest atoms, in every method alike. Against r²SCAN's own forces for a frozen sound wave, on ten dopants, that put the bonds' part of the scattering off by about 10% in the middle of the acoustic band, and by a typical factor of 1.5 (2.7 at worst) at the lowest frequencies tested, either way. Against published calculations of 12 defects, r²SCAN's added resistivity is within 40% for nine. For three shallow dopants it's about two to four times smaller than theirs, which we haven't explained."}, "results": {"r²SCAN": {"mean_conductivity_at_300_K_without_free_carriers_W_per_m_K": {"pure": 412, "1e17 per cm³": 410, "1e18 per cm³": 397, "1e19 per cm³": 316, "1e20 per cm³": 163, "1e21 per cm³": 60.8}, "defects_per_cm3_that_lower_it_by": {"a tenth": 3.1e+18, "half": 5.1e+19}, "with_1e20_defects_per_cm3": {"fall_at_300_K_percent": 61, "added_thermal_resistivity_at_300_K_m_K_per_kW": 3.7, "conductivity_at_300_K_with_part_of_the_scattering_W_per_m_K": {"the change of mass alone": 262, "the change of the bonds alone": 183}, "other_conductivities_W_per_m_K": {"across c, at 300 K": {"pure": 438, "with_defects": 165}, "along c, at 300 K": {"pure": 360, "with_defects": 158}, "at 200 K": {"pure": 898, "with_defects": 280}, "at 400 K": {"pure": 260, "with_defects": 118}, "at 600 K": {"pure": 150, "with_defects": 81.3}, "with boundaries that limit free paths to 20 nm, at 300 K": {"pure": 32.1, "with_defects": 20.4}, "with boundaries that limit free paths to 100 nm, at 300 K": {"pure": 93.8, "with_defects": 38.7}, "with boundaries that limit free paths to 1000 nm, at 300 K": {"pure": 233, "with_defects": 73.2}}, "below_which_half_of_the_heat_is_carried_by_relaxation_times_at_300_K": {"frequency_THz": {"pure": 5.1}, "free_path_nm": {"pure": 700}}, "mean_scattering_rates_of_phonons_at_300_K_per_ns": {"2 THz": {"by_the_defects": 0.45, "by_their_mass_alone": 0.1, "by_their_bonds_alone": 0.32, "in_the_pure_crystal": 1.9}, "3 THz": {"by_the_defects": 2.8, "by_their_mass_alone": 0.59, "by_their_bonds_alone": 1.9, "in_the_pure_crystal": 6.6}, "4 THz": {"by_the_defects": 12, "by_their_mass_alone": 2.3, "by_their_bonds_alone": 7.1, "in_the_pure_crystal": 6.6}, "6 THz": {"by_the_defects": 190, "by_their_mass_alone": 22, "by_their_bonds_alone": 92, "in_the_pure_crystal": 22}, "8 THz": {"by_the_defects": 250, "by_their_mass_alone": 95, "by_their_bonds_alone": 220, "in_the_pure_crystal": 30}, "12 THz": {"by_the_defects": 220, "by_their_mass_alone": 36, "by_their_bonds_alone": 210, "in_the_pure_crystal": 100}}}, "lowest_resonance": {"frequency_THz": 6.1}, "the_guest's_neighbours": [{"to": "2 C", "distance_Å": 2.19, "stretching_constant_eV_per_Å2": 7.9}, {"to": "1 Si", "distance_Å": 2.24, "stretching_constant_eV_per_Å2": 16.8}, {"to": "2 Si", "distance_Å": 2.36, "stretching_constant_eV_per_Å2": 12.8}, {"to": "2 C", "distance_Å": 2.46, "stretching_constant_eV_per_Å2": 2.3}, {"to": "2 Si", "distance_Å": 2.48, "stretching_constant_eV_per_Å2": 8.0}, {"to": "1 Si", "distance_Å": 3.04, "stretching_constant_eV_per_Å2": 0.4}], "C's_neighbours_in_the_pure_crystal": [{"to": "3 Si", "distance_Å": 1.88, "stretching_constant_eV_per_Å2": 10.3}, {"to": "1 Si", "distance_Å": 1.89, "stretching_constant_eV_per_Å2": 9.6}], "principal_stiffnesses_against_moving_that_atom_alone_eV_per_Å2": {"Sc": [20.9, 29.3, 33.1], "C in the pure crystal": [25.0, 25.5, 25.5]}}, "HSE06": {"mean_conductivity_at_300_K_without_free_carriers_W_per_m_K": {"pure": 454, "1e17 per cm³": 452, "1e18 per cm³": 436, "1e19 per cm³": 343, "1e20 per cm³": 173, "1e21 per cm³": 64.4}, "defects_per_cm3_that_lower_it_by": {"a tenth": 2.9e+18, "half": 4.6e+19}, "with_1e20_defects_per_cm3": {"fall_at_300_K_percent": 62, "added_thermal_resistivity_at_300_K_m_K_per_kW": 3.6, "conductivity_at_300_K_with_part_of_the_scattering_W_per_m_K": {"the change of mass alone": 282, "the change of the bonds alone": 197}, "other_conductivities_W_per_m_K": {"across c, at 300 K": {"pure": 482, "with_defects": 176}, "along c, at 300 K": {"pure": 396, "with_defects": 168}, "at 200 K": {"pure": 973, "with_defects": 294}, "at 400 K": {"pure": 287, "with_defects": 127}, "at 600 K": {"pure": 165, "with_defects": 87.3}, "with boundaries that limit free paths to 20 nm, at 300 K": {"pure": 33.0, "with_defects": 20.9}, "with boundaries that limit free paths to 100 nm, at 300 K": {"pure": 98.2, "with_defects": 39.9}, "with boundaries that limit free paths to 1000 nm, at 300 K": {"pure": 251, "with_defects": 76.3}}, "below_which_half_of_the_heat_is_carried_by_relaxation_times_at_300_K": {"frequency_THz": {"pure": 5.1}, "free_path_nm": {"pure": 820}}, "mean_scattering_rates_of_phonons_at_300_K_per_ns": {"2 THz": {"by_the_defects": 0.44, "by_their_mass_alone": 0.1, "by_their_bonds_alone": 0.3, "in_the_pure_crystal": 1.8}, "3 THz": {"by_the_defects": 2.7, "by_their_mass_alone": 0.59, "by_their_bonds_alone": 1.7, "in_the_pure_crystal": 6.0}, "4 THz": {"by_the_defects": 11, "by_their_mass_alone": 2.3, "by_their_bonds_alone": 6.7, "in_the_pure_crystal": 5.9}, "6 THz": {"by_the_defects": 180, "by_their_mass_alone": 22, "by_their_bonds_alone": 81, "in_the_pure_crystal": 20}, "8 THz": {"by_the_defects": 250, "by_their_mass_alone": 92, "by_their_bonds_alone": 230, "in_the_pure_crystal": 30}, "12 THz": {"by_the_defects": 220, "by_their_mass_alone": 35, "by_their_bonds_alone": 220, "in_the_pure_crystal": 91}}}, "lowest_resonance": {"frequency_THz": 6.1}, "the_guest's_neighbours": [{"to": "2 C", "distance_Å": 2.18, "stretching_constant_eV_per_Å2": 8.1}, {"to": "1 Si", "distance_Å": 2.24, "stretching_constant_eV_per_Å2": 17.1}, {"to": "2 Si", "distance_Å": 2.35, "stretching_constant_eV_per_Å2": 13.3}, {"to": "2 C", "distance_Å": 2.43, "stretching_constant_eV_per_Å2": 2.5}, {"to": "2 Si", "distance_Å": 2.45, "stretching_constant_eV_per_Å2": 8.7}, {"to": "1 Si", "distance_Å": 3.03, "stretching_constant_eV_per_Å2": 0.3}], "C's_neighbours_in_the_pure_crystal": [{"to": "3 Si", "distance_Å": 1.88, "stretching_constant_eV_per_Å2": 10.8}, {"to": "1 Si", "distance_Å": 1.89, "stretching_constant_eV_per_Å2": 10.1}], "principal_stiffnesses_against_moving_that_atom_alone_eV_per_Å2": {"Sc": [21.8, 29.8, 33.6], "C in the pure crystal": [25.8, 26.3, 26.3]}}, "PBEsol": {"mean_conductivity_at_300_K_without_free_carriers_W_per_m_K": {"pure": 415, "1e17 per cm³": 413, "1e18 per cm³": 398, "1e19 per cm³": 312, "1e20 per cm³": 155, "1e21 per cm³": 57.7}, "defects_per_cm3_that_lower_it_by": {"a tenth": 2.9e+18, "half": 4.4e+19}, "with_1e20_defects_per_cm3": {"fall_at_300_K_percent": 63, "added_thermal_resistivity_at_300_K_m_K_per_kW": 4.0, "conductivity_at_300_K_with_part_of_the_scattering_W_per_m_K": {"the change of mass alone": 261, "the change of the bonds alone": 175}, "other_conductivities_W_per_m_K": {"across c, at 300 K": {"pure": 440, "with_defects": 157}, "along c, at 300 K": {"pure": 363, "with_defects": 151}, "at 200 K": {"pure": 888, "with_defects": 260}, "at 400 K": {"pure": 262, "with_defects": 114}, "at 600 K": {"pure": 151, "with_defects": 79.2}, "with boundaries that limit free paths to 20 nm, at 300 K": {"pure": 31.6, "with_defects": 20.0}, "with boundaries that limit free paths to 100 nm, at 300 K": {"pure": 92.0, "with_defects": 37.7}, "with boundaries that limit free paths to 1000 nm, at 300 K": {"pure": 230, "with_defects": 70.6}}, "below_which_half_of_the_heat_is_carried_by_relaxation_times_at_300_K": {"frequency_THz": {"pure": 4.9}, "free_path_nm": {"pure": 850}}, "mean_scattering_rates_of_phonons_at_300_K_per_ns": {"2 THz": {"by_the_defects": 0.54, "by_their_mass_alone": 0.12, "by_their_bonds_alone": 0.39, "in_the_pure_crystal": 2.2}, "3 THz": {"by_the_defects": 3.4, "by_their_mass_alone": 0.7, "by_their_bonds_alone": 2.3, "in_the_pure_crystal": 6.0}, "4 THz": {"by_the_defects": 15, "by_their_mass_alone": 2.7, "by_their_bonds_alone": 9.0, "in_the_pure_crystal": 5.8}, "6 THz": {"by_the_defects": 210, "by_their_mass_alone": 30, "by_their_bonds_alone": 130, "in_the_pure_crystal": 23}, "8 THz": {"by_the_defects": 220, "by_their_mass_alone": 80, "by_their_bonds_alone": 210, "in_the_pure_crystal": 35}, "12 THz": {"by_the_defects": 220, "by_their_mass_alone": 36, "by_their_bonds_alone": 220, "in_the_pure_crystal": 100}}}, "lowest_resonance": {"frequency_THz": 5.7}, "the_guest's_neighbours": [{"to": "2 C", "distance_Å": 2.18, "stretching_constant_eV_per_Å2": 7.8}, {"to": "1 Si", "distance_Å": 2.25, "stretching_constant_eV_per_Å2": 15.8}, {"to": "2 Si", "distance_Å": 2.36, "stretching_constant_eV_per_Å2": 12.0}, {"to": "2 C", "distance_Å": 2.43, "stretching_constant_eV_per_Å2": 2.4}, {"to": "2 Si", "distance_Å": 2.44, "stretching_constant_eV_per_Å2": 8.5}, {"to": "1 Si", "distance_Å": 3.06, "stretching_constant_eV_per_Å2": 0.0}], "C's_neighbours_in_the_pure_crystal": [{"to": "3 Si", "distance_Å": 1.88, "stretching_constant_eV_per_Å2": 10.4}, {"to": "1 Si", "distance_Å": 1.9, "stretching_constant_eV_per_Å2": 9.7}], "principal_stiffnesses_against_moving_that_atom_alone_eV_per_Å2": {"Sc": [20.3, 28.2, 31.4], "C in the pure crystal": [23.9, 24.5, 24.5]}}}, "agreement": "At 300 K, 1e20 of these defects per cm³ lower the mean conductivity by 61% in r²SCAN, 62% in HSE06 and 63% in PBEsol. So the methods agree closely on the added resistivity, whose largest value is 1.13 times the smallest. Beside that of the C that it replaces, the guest's mean stiffness is 9% higher in r²SCAN, 9% higher in HSE06 and 10% higher in PBEsol. In every method the change of the bonds alone scatters more than that of mass. The lowest resonance is at 6.1 THz in r²SCAN, 6.1 THz in HSE06 and 5.7 THz in PBEsol.", "structure": {"host": {"cell_in_Å": {"r²SCAN": {"a": 3.076, "c": 10.071}, "HSE06": {"a": 3.069, "c": 10.048}, "PBEsol": {"a": 3.079, "c": 10.08}}, "sites_in_r²SCAN": [["Si", "2a", 0.0, 0.0, 0.0], ["Si", "2b", 0.3333, 0.6667, 0.25], ["C", "2a", 0.0, 0.0, 0.1874], ["C", "2b", 0.3333, 0.6667, 0.4381]], "starting_structure": "a calculated one from the Alexandria database"}, "the_guest's_place_in_r²SCAN_as_fractions_of_the_cell": [0.584, 0.42, 0.372], "nearby_atoms_in_r²SCAN_in_Å_from_the_guest_with_x_along_a_and_y_in_the_plane_of_a_and_b": [["Sc", 0.0, 0.0, 0.0], ["C", 0.37, -2.05, 0.7], ["C", 1.96, 0.69, 0.7], ["Si", -1.44, 0.82, -1.51], ["Si", -1.31, -1.29, 1.48], ["Si", 0.46, 1.78, 1.48], ["C", 0.34, 1.56, -1.86], ["C", -1.19, -1.09, -1.86], ["Si", 1.98, 0.72, -1.29], ["Si", 0.37, -2.09, -1.29], ["Si", 1.98, -1.15, 1.36], ["C", 1.89, -1.1, -1.83], ["Si", -2.43, 1.4, 1.16]]}, "notes": {"on all the methods": ["These values are for this defect alone, spread at random, with no clusters or precipitates. The higher concentrations may be far more than the crystal can dissolve.", "A charged defect comes with free carriers or with other defects that balance its charge, and their own scattering is left out, as is any heat that carriers conduct. For a shallow dopant, the free carriers can scatter more than the dopant does.", "The charge's pull on the ions is included only within the supercell. In 16 tests in r²SCAN, carrying it on to 11 Å by Coulomb's law typically raised the added resistivity by about 10% (from −4 to +21%), so it's probably a little low here, unless other charges screen that pull. The rates at the lowest frequencies typically rose by half, and at most nearly threefold, while some others fell. In 56 more tests it moved the lowest resonance by over 10% in about a tenth, and at most by a factor of two.", "In r²SCAN the guest has moved 1.5 Å off the site of the C that it replaces, so it isn't a plain substitution, and is more like an interstitial beside a vacancy.", "Spin–orbit coupling is left out.", "In r²SCAN, the added resistivity at 1e20 per cm³ changes by 3.1% without the finest mesh of wavevectors, by relaxation times, and by 2.4% if the second neighbours' own force constants come from the strain alone.", "In the small supercell, one k-point leaves a force of up to 0.18 eV/Å in r²SCAN on the structure that was relaxed with several. So the defect feels its periodic images strongly there, and the other methods' differences from r²SCAN are less sure.", "The pure crystal's own force constants and scattering rates were calculated once beforehand, in 392 core-hours, which the runs below leave out.", "VASP prints its BRMIX warning once in a charged cell's first, rough run, since that starts from neutral atoms' density. That one is harmless."]}, "run_times": ["r²SCAN relaxation in VASP, 3 runs (72 to 256 atoms): 329 to 2,582 s each on 32 vCPUs (AMD EPYC).", "r²SCAN relaxation in VASP (72 atoms): 68 s on 16 vCPUs (AMD EPYC).", "r²SCAN force constants in VASP, 2 runs (72 atoms): 282 to 1,682 s each on 16 vCPUs (Intel Xeon).", "the change in the force constants, and the supercell's stability, 4 runs: 1 to 3 s each on 4 vCPUs (AMD EPYC, Intel Xeon).", "r²SCAN force constants in VASP, 7 runs (256 atoms): 1,692 to 3,777 s each on 32 vCPUs (AMD EPYC, Intel Xeon).", "the T-matrix, and the Boltzmann equation in phono3py, 3 runs: 329 to 373 s each on 16 vCPUs (AMD EPYC).", "the scattering's phase shifts, for any resonances, 3 runs: 71 to 87 s each on 16 vCPUs (AMD EPYC, Intel Xeon).", "HSE06 relaxation in VASP (72 atoms): 249 s on 16 vCPUs (Intel Xeon).", "HSE06 force constants in VASP, 2 runs (72 atoms): 776 to 2,980 s each on 16 vCPUs (AMD EPYC, Intel Xeon).", "PBEsol relaxation in VASP (72 atoms): 64 s on 16 vCPUs (Intel Xeon).", "PBEsol force constants in VASP (72 atoms): 724 s on 16 vCPUs (AMD EPYC)."]}